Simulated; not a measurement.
{"film": "amorphous InGaZnO₄ (cooled at 270 K/ps)", "defect": "an oxygen vacancy", "method": "Plane-wave PAW DFT in VASP 6.6.1, with the potentials In_d, Ga_d_GW, Zn, O and H, at 450 eV, in a periodic amorphous cell of about 72 metal atoms, made self-consistent at the one k-point (¼, ¼, ¼). Each run begins with a rough one in PBEsol, which in a charged cell gives a BRMIX warning, as it starts from neutral atoms. Every run is a single point at a structure that r²SCAN relaxed in our DFT code, in a cell that a learned potential had quenched. A defect's structure is a minimum from a search about one site. It needn't be the lowest there, nor its charge the stable one. The cell has one defect for about 100 O, and a uniform background cancels any charge. Its O are matched to the perfect film's by the least movement, which also names any vacant site, and a distance from the defect is from the nearest of that site and its H. r²SCAN and LAK are meta-GGAs, and HSE06 is a screened hybrid. A shift is a core electron's binding energy, as XPS sees it, less its element's mean in the perfect cell. An initial-state shift has no hole, and is that of the depth of r²SCAN's 1s level, for the metals too. A shift with the hole comes from the cost in total energy of taking an electron from one atom's O 1s, In 3d, Ga 2p or Zn 2p shell and out of the cell, while the valence electrons relax, without spin, and the atoms and the other core electrons are held. That cost less the 1s level's depth is set against its mean over eight O, or two atoms of that metal, drawn at random from the perfect cell, and the difference is added to the initial-state shift. A defect's cell is aligned with the perfect one on the levels of the half of the atoms that lie furthest from the defect. The atoms described are any hydroxyl's O, the nearest metal to any H on metal and, where electrons are trapped, the nearby metal or pair of metals whose spheres gain most s electrons in r²SCAN. Beside an H, those must also match the metals that hold the electrons in our DFT code. If that leaves no O or no metal, the most changed one is added, which is that within 4 Å whose 1s level the defect moves most, up or down. In, Ga and Zn count as bonded to O within 2.65, 2.35 and 2.5 Å, and to H within 2.45, 2.2 and 2.25, and H to O within 1.3.", "film's_making": "The film is modelled by 8 cubic, periodic and stoichiometric cells of 168 atoms, with no surface and no hydrogen of their own. A learned potential cooled each from a melt, at 270 K/ps from 1,900 to 700 K, at no pressure. r²SCAN relaxed the cells to zero pressure, though a cube keeps a shear stress of about 1 GPa, and aged them: it put a vacancy (neutral, and +2) or a proton at each O, or a hydride beside each metal atom, relaxed, undid that and relaxed again, and kept any form that was over 0.04 eV lower with no O–O or metal–metal bond. A wider search can still find lower ones. A sputtered or ALD film isn't made so, and its structure may differ.", "known_errors": "An initial-state shift can have the wrong sign beside a defect: in our first 450 or so defects, r²SCAN's hole added 0.4 to 1.0 eV at a hydroxyl, and took 0.3 to 1.0 eV from a metal with trapped electrons, 0.2 ± 0.1 from a hydride's metal and 0.1 ± 0.2 from an O beside a vacancy. Beside a charged defect that was alone, with no free carriers, the shifts would be roughly 0.2 eV higher for each positive charge and lower for each negative one, which can be 100% of them, and that isn't added. The few drawn atoms leave the zero of the shifts with a hole unsure by about 0.04 eV, or 8% of a shift of 0.5 eV. In five defects' cells, a cutoff of 600 eV or four k-points moved r²SCAN's shifts by at most 0.01 eV, or 2% of their mean size. Between gases, such shifts were within about 5% of those of PySCF with all electrons, though each metal had only two or three gases. No larger cell was tried, and no second code has repeated a film.", "lab_check": "Against hydroxyls' measured O 1s shifts in eight crystalline hydroxides and oxyhydroxides, r²SCAN's were 14% (0.16 eV) off on average, mostly too small, which passes our bar of 25%. LAK's and HSE06's were 12% off. In amorphous InGaZnO₄, ZnGa₂O₄ and ZnAl₂O₄, seven separations of O 1s from a metal's line, less the same in that metal's own oxide, were 92% (0.23 eV) off in r²SCAN, which misses that bar, though the sources themselves scatter by 0.1 to 0.3 eV. The shifts of metal–metal bonds in GaSe and InSe had the right sign and were 33% too small, but are too few for a test. No shift at a vacancy or a hydride was checked.", "series": "XPS shifts: oxygen vacancies in amorphous InGaZnO₄ (cooled at 270 K/ps)", "cell": {"name": "cell 7, site 145", "atoms_with_no_defect": "In24 Ga24 Zn24 O96", "side_Å": 12.9, "film's_density_g/cm³": 5.75}, "charge": "0", "metals_about_the_vacant_site_in_the_perfect_film": "In2GaZn", "atoms_within_4_Å_of_the_defect_or_described_below,_by_their_numbers_in_this_cell,_xyz_in_Å": "the vacant site: 0.00 0.00 0.00; Zn 63: 1.33 0.50 -1.13; In 6: 1.07 0.39 1.46; O 157: 0.48 -0.81 -2.31; O 98: -0.19 2.24 1.29; In 9: -1.97 1.89 -0.02; O 165: -0.28 2.37 -1.33; O 120: 1.43 -2.77 -0.17; O 109: -3.06 0.19 -0.59; O 124: -0.22 0.26 3.13; O 89: -1.35 -2.52 -1.34; Ga 26: 0.57 -2.70 -1.82; Ga 35: 0.40 3.46 0.08; O 138: 2.75 -1.10 1.90; In 10: -2.54 -1.07 -2.20; O 74: 3.29 -0.69 -1.12; Ga 31: 2.99 -1.91 0.25; O 95: -1.01 -2.54 2.63; O 113: -2.65 1.95 2.09; O 150: 2.46 1.56 2.64; O 103: 2.99 1.93 -1.71", "about_this_form": ["In r²SCAN this form's highest filled level lies 0.3 to 0.7 eV under the conduction edge. ", "The film doesn't go back once this defect is undone, so its changes include a lasting rearrangement."], "atoms": [{"line": "O 1s of atom 89", "is": "the most changed O within 4 Å", "neighbours_(and_how_many_O_each_metal_has)": "Ga at 1.99 Å (5 O), In at 2.06 Å (4 O), In at 2.07 Å (5 O)", "from_the_defect_Å": 3.16, "in_the_perfect_film": "Ga at 1.84 Å (4 O), In at 2.12 Å (4 O), In at 2.16 Å (5 O)", "moved_from_there_Å": 0.27, "initial-state_shift_in_r²SCAN_eV": 0.01, "of_which_the_change_from_the_perfect_film_eV": -0.46, "shift_with_the_hole_eV": {"r²SCAN": -0.1, "LAK": -0.08, "HSE06": -0.06}}, {"line": "In 3d of atom 6", "is": "a metal with a share of the trapped electrons", "neighbours": "O at 2.12, 2.17, 2.24 and 2.29 Å; nearest metal Zn at 2.60 Å", "from_the_defect_Å": 1.85, "in_the_perfect_film": "O at 2.05, 2.08, 2.09, 2.15 and 2.20 Å; nearest metal Zn at 3.18 Å", "moved_from_there_Å": 0.28, "s_electrons_gained_in_r²SCAN": 0.16, "initial-state_shift_in_r²SCAN_eV": -0.26, "of_which_the_change_from_the_perfect_film_eV": -0.3, "shift_with_the_hole_eV": {"r²SCAN": -0.72, "LAK": -0.75, "HSE06": -0.83}}, {"line": "Zn 2p of atom 63", "is": "a metal with a share of the trapped electrons", "neighbours": "O at 1.97, 2.26, 2.29 and 2.47 Å; nearest metal In at 2.60 Å", "from_the_defect_Å": 1.82, "in_the_perfect_film": "O at 1.97, 2.06, 2.08, 2.11 and 2.28 Å; nearest metal Zn at 2.77 Å", "moved_from_there_Å": 0.9, "s_electrons_gained_in_r²SCAN": 0.1, "initial-state_shift_in_r²SCAN_eV": 0.87, "of_which_the_change_from_the_perfect_film_eV": 0.46, "shift_with_the_hole_eV": {"r²SCAN": 0.26, "LAK": 0.28, "HSE06": 0.2}}], "other_atoms_within_4_Å": {"columns": "the atom (and its neighbours), its distance from the defect in Å, its initial-state shift in r²SCAN, and the change in that from the perfect film, in eV", "rows": ["O 157 (Ga2Zn) 2.50 0.01 -0.06", "O 98 (In3Ga) 2.59 -0.20 -0.27", "In 9 (5 O, was 6 O) 2.73 0.34 0.00", "O 165 (InGa2Zn) 2.73 0.43 -0.17", "O 120 (Ga2Zn) 3.12 -0.09 -0.35", "O 109 (In2Ga) 3.12 0.48 0.02", "O 124 (In2Ga) 3.15 -0.15 0.04", "Ga 26 (5 O, was 4 O) 3.30 0.12 -0.11", "Ga 35 (4 O) 3.49 -0.12 -0.21", "O 138 (In2GaZn) 3.52 0.22 -0.42", "In 10 (4 O) 3.52 -0.03 -0.08", "O 74 (Ga2Zn2, was Ga2Zn) 3.54 0.38 0.12", "Ga 31 (4 O) 3.55 -0.08 -0.17", "O 95 (InGaZn) 3.79 -0.17 -0.15", "O 113 (In2Ga) 3.90 -0.53 -0.16", "O 150 (InZn3) 3.93 -0.42 -0.36", "O 103 (Ga2Zn2) 3.95 0.38 -0.13"]}, "initial-state_shifts_in_r²SCAN_of_the_cell's_95_O": {"mean_change_from_the_perfect_film_of_the_13_within_4_Å_eV": -0.18, "greatest_eV": {"here": 0.7, "at_the_same_sites_in_the_perfect_film": 0.7}, "number_over_+0.8_eV": {"here": 0, "at_the_same_sites_in_the_perfect_film": 0}}, "mean_seconds_for_one_hole_on_16_vCPUs,_with_the_last_two_starting_from_r²SCAN's_orbitals": {"the start in PBEsol": 239, "r²SCAN": 463, "LAK": 519, "HSE06": 2729}, "run_times": ["r²SCAN ground state, with core levels and field gradients, in VASP, 2 runs (167 to 168 atoms): 515 to 680 s each on 16 vCPUs (AMD EPYC).", "single points with a core hole in r²SCAN, then LAK, then HSE06, in VASP, 3 runs (167 atoms): 3,508 to 4,547 s each on 16 vCPUs (AMD EPYC, Intel Xeon).", "LAK ground state, with core levels and field gradients, in VASP (167 atoms): 862 s on 16 vCPUs (AMD EPYC).", "HSE06 ground state, with core levels and field gradients, in VASP (167 atoms): 3,977 s on 16 vCPUs (AMD EPYC)."]}